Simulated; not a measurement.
{"formula": "MgSiAsP", "space_group": "I2_12_12_1", "property": "Pockels effect", "method": {"name": "r²SCAN perturbation theory for χ⁽²⁾, the Raman tensors, the Born charges and the vibrations at Γ, in a clamped cell at 0 K and at low optical frequency", "program": "The DFT code, with our own scripts for combining those by Veithen, Gonze and Ghosez's formula", "known_error": "In our tests on ten bulk crystals with gaps over 1.5 eV in r²SCAN, a main entry was typically 16% from the measured one and 0.6 to 1.3 times it, but three or four times off against films of AlN and GaN, and other entries were rougher."}, "notes": ["r is in Voigt's notation, with x, y and z along a, b and c. Symmetry gives the entries that aren't listed, and all change sign in the inverted crystal.", "Each largest value is over all polarisations of the light and directions of the field. The field's sense, which isn't given, is the one that makes r positive, and its parts' signs follow that.", "A field E changes the refractive index n by −n³rE/2.", "The remaining notes are on the crystal's structure and ground state.", "The gap in r²SCAN is typically 20 to 30% too narrow, by our tests."], "values": {"largest_r_pm_per_V": 2.91, "largest_n3r_pm_per_V": 68.1, "largest_n3r_over_the_permittivity_along_the_field_pm_per_V": 6.51, "of_the_largest_r": {"light_polarised": "at θ = 56° from z and φ = 46° from x", "field": "at θ = 53° from z and φ = 44° from x", "electrons_part_pm_per_V": 3.33, "ions_part_pm_per_V": -0.42, "clamped_permittivity_along_the_field": 10.5, "vibrations_that_give_most": [{"frequency_cm-1": 311, "part_pm_per_V": -0.09, "kinetic_energy": "57% on P and 29% on Mg"}, {"frequency_cm-1": 434, "part_pm_per_V": -0.07, "kinetic_energy": "53% on P and 43% on Si"}, {"frequency_cm-1": 289, "part_pm_per_V": -0.06, "kinetic_energy": "81% on Mg and 13% on As"}]}, "r_pm_per_V": {"r63": 2.57, "r41": 2.52, "r52": 2.46}, "electrons_parts_pm_per_V": {"r63": 2.97, "r41": 2.83, "r52": 2.84}, "ions_parts_pm_per_V": {"r63": -0.4, "r41": -0.31, "r52": -0.38}, "refractive_indices_for_light_polarised": {"along a": 2.839, "along b": 2.841, "along c": 2.908}}, "structure": {"cell": {"a": 5.78, "b": 5.853, "c": 10.44}, "sites": [["Mg", "4c", 0, 0.25, 0.1172], ["Si", "4c", 0, 0.25, 0.621], ["As", "4a", 0.2838, 0, 0.25], ["P", "4b", 0.25, 0.5452, 0]], "relaxed_in": "r²SCAN", "starting_structure": "a calculated one, made by putting other elements into a structure from the Materials Project or the Crystallography Open Database and relaxing it with the learned potential PET-OMat"}, "ground_state": {"method": "r²SCAN", "program": "dft", "energy_above_hull_meV_per_atom": 5, "magnetic_order": "none"}, "notes_on_the_results": {"notes": ["The electrons' response keeps r²SCAN's own gap, which is about 1.6 eV on its k-mesh, though a mesh can miss the band edges. The cell is clamped, as above its acoustic resonances, so the part that a piezoelectric strain adds is left out.", "The product n³r is largest for about the same light and field as r.", "The ratio of n³r to the clamped permittivity along the field is largest for about the same light and field as r."]}, "run_times": {"this_property": ["r²SCAN DFPT Raman tensors and χ⁽²⁾ with their ground state (8 atoms, 4×4×4 k-mesh, 7×7×7 k-mesh for the density and further k-points of its own for the field's response): 2.2 min on 16 vCPUs (AMD EPYC).", "r²SCAN DFPT Γ-point phonons, permittivity and Born charges with their ground state (8 atoms, 96 k-points, further k-points of its own for the field's response): 31 s on 16 vCPUs (AMD EPYC).", "Together these used 43 vCPU-minutes."]}}